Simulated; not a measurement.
{"formula": "HgC12N6H8Cl2", "space_group": "P-1", "property": "refractive index and optical absorption", "method": {"name": "r²SCAN+rVV10 by independent particles, moved to HSE06's gap, without excitons, local fields, phonons or spin–orbit coupling", "program": "dft", "known_error": "In our tests on 54 crystals with direct gaps over 1.2 eV, it missed the refractive index measured below the gap by 3% on average, while Abbe numbers were about a quarter too high, and absorption near the edge was often only half the measured."}, "notes": ["Local fields would lower the index and the absorption most for light polarised perpendicular to its chains. If p, d or f levels of Hg form a band edge, spin–orbit coupling mixes them, which can brighten a weak or forbidden transition, though not one that parity forbids, and can shrink the spread between polarisations.", "The onsets share the error of HSE06's gap. In our tests on 150 semiconductors to which it gave 1 to 4 eV, HSE06 missed the measured gap by 0.3 eV on average, and was up to about 1 eV too narrow in ionic ones.", "Coordinates of k are in the reciprocal axes of the conventional cell.", "The remaining notes are on the crystal's structure and ground state.", "The gap in r²SCAN+rVV10 is typically 20 to 30% too narrow, by our tests."], "values": {"refractive_index_at_long_wavelengths": 1.91, "electronic_permittivity": 3.64, "refractive_index_at_589_nm": 2.0, "refractive_index_at_589_nm_by_polarisation": {"at 28° from c": 1.73, "nearly perpendicular to the ac plane": 1.97, "at 23° from a": 2.27}, "birefringence_at_long_wavelengths": 0.461, "birefringence_at_589_nm": 0.539, "abbe_number": null, "onset_of_direct_absorption_at_1_per_μm_eV": 2.59, "onset_above_band_gap_eV": 0.03, "onset_of_direct_absorption_at_10_per_μm_eV": 3.94, "direct_absorption_at_589_nm_per_μm": 0, "efficiency_of_an_ideal_solar_cell_0.5_μm_thick_by_direct_absorption_percent": 9.1}, "structure": {"cell": {"a": 7.257, "b": 7.483, "c": 7.353, "alpha": 114.6, "beta": 93.12, "gamma": 109.71}, "sites": [["Hg", "1a", 0, 0, 0], ["C", "2i", 0.1537, 0.5106, 0.4182], ["C", "2i", 0.3265, 0.2845, 0.662], ["C", "2i", 0.3267, 0.4756, 0.8087], ["C", "2i", 0.334, 0.5222, 0.3335], ["C", "2i", 0.5013, 0.6604, 0.8792], ["C", "2i", 0.5017, 0.7152, 0.4123], ["N", "2i", 0.0045, 0.3179, 0.3567], ["N", "2i", 0.1513, 0.6938, 0.5614], ["N", "2i", 0.3323, 0.3383, 0.1882], ["H", "2i", 0.1957, 0.4827, 0.8704], ["H", "2i", 0.1938, 0.1368, 0.6032], ["H", "2i", 0.4987, 0.8592, 0.5325], ["H", "2i", 0.507, 0.8125, 0.9953], ["Cl", "2i", 0.1409, 0.8312, 0.1526]], "relaxed_in": "r²SCAN+rVV10", "starting_structure": "a measured one from the Crystallography Open Database"}, "ground_state": {"method": "r²SCAN+rVV10", "program": "dft", "energy_above_hull_meV_per_atom": 347, "magnetic_order": "none"}, "notes_on_the_results": {"notes": ["Every transition is moved up by 1.21 eV, which makes the least direct gap 2.56 eV, as in HSE06. That is also its band gap.", "The transition across r²SCAN+rVV10's least direct gap, at the zone-boundary point k = (0.5, 0, 0), is weak: its Kane energy 2|p|²/m is 0.10 eV, as a mean over polarisations. The first transition at that point whose mean Kane energy is 1 eV or more lies 1.45 eV higher.", "Some polarisation reaches 1 per μm at 2.56 eV, and at 3.65 eV all of them do, a spread of 1.09 eV. The first polarisation lies at 31° from c and the last at 34° from c, 34° apart. In between, the strongest absorption falls back to 0.59 per μm, at 3.37 eV.", "Up to 10 eV, the mean ε₂, smoothed by 0.1 eV, has 7 peaks, of which the lowest in energy and the most prominent are 0.29 at 2.8 eV, 4.6 at 4.1 eV, 4.0 at 6.8 eV and 5.0 at 7.3 eV.", "The mean index rises by 0.1250 from 656 to 486 nm, for an Abbe number of 8.0, which doesn't count, since the crystal absorbs at or near those wavelengths.", "Sunlight (AM1.5G) offers 5.5 mA/cm² above the band gap of 2.56 eV, of which a film 500 nm thick on a mirror, with no reflection at its front, absorbs 4.4. With only the radiative loss of a perfect absorber with that gap, a film's efficiency would be 9.1%.", "The remaining notes are on the crystal's structure and ground state.", "Its volume ends 7% smaller and its cell's c ends 6% shorter than in the measured structure from which it began. The calculation leaves out thermal and zero-point expansion."]}, "run_times": {"this_property": ["HSE06 single point with band energies (29 atoms, 48 k-points, bands at 4 k-points): 26 s on 32 vCPUs (AMD EPYC).", "r²SCAN+rVV10 single point with independent-particle optics (29 atoms, 4×4×4 k-mesh, 137 bands, k·p interpolation between the k-points): 26 s on 16 vCPUs (AMD EPYC).", "r²SCAN+rVV10 single point with independent-particle optics (29 atoms, 4×4×4 k-mesh, 1 k-point for the optics, 36 empty bands): 15 s on 16 vCPUs (AMD EPYC).", "Together these used 25 vCPU-minutes."]}}